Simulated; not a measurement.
{"material": "amorphous Ni₆₀Zr₂₉Ti₁₁", "family": "amorphous metals", "design": {"base": "Ni", "second": "Zr", "second_percent": 29, "third": "Ti", "third_percent": 11, "fourth": null, "fourth_percent": 0}, "nominal_atomic_percent": {"Ni": 60.0, "Ti": 11.0, "Zr": 29.0}, "method": "The learned potential PET-MAD-S 1.6 cooled 6 melts of about 100 atoms (starting temperature 1800 to 2100 K) at 14 to 16 K/ps, with its pressure corrected to DFT's, to 45% of their starting temperature, and then to 300 K in a few ps. r²SCAN then relaxed each glass's atoms and volume at 0 K. So fast a quench leaves more disorder than a real glass has, and the composition may really crystallise or unmix. VASP then calculated the cells in r²SCAN at one k-point, without spin. A cell counts as relaxed if no force is over 0.15 eV/Å. A learned potential proposes how the ions follow a strain, and directions in which it slides are pinned. That can leave one cell's modulus a fifth too high. The moduli are Voigt's averages, an upper bound. Neighbours are counted within the mean of their solid-angle shells, and their means are over the atoms. The mean bond length averages each kind of bond's median. In the list of neighbours alone, the pairs of Ti and Zr with any metal are instead counted up to the first minimum in each pair's radial distribution function, pooled over our metallic glasses: 3.56 Å for Ni–Ti, 3.74 Å for Ni–Zr, 3.84 Å for Ti–Ti, 4.06 Å for Ti–Zr and 4.18 Å for Zr–Zr. Those minima are broad, and cutoffs that were 0.1 Å shorter would lower the count around Ti by 3% and Zr by 2%. The longest of those pairs needn't touch. The solid-angle shells leave out a large atom's furthest neighbours, so the mean coordination number is under this list's average of 13.3, and the mean bond length is shorter than it would be over this list's pairs. Counts up to those minima weren't in the check against measurements. The formation energy is from the elements' crystals and molecules, whose runs had their own cutoff and k-meshes, with no correction.", "check_against_measurements": {"summary": "Against measurements on amorphous metals, this method's mean error, and its root-mean-square error in a change, were: density 3% high and 9% (31 cases); Young's modulus 9% low and 17% (58 cases, and 2 with no value). Over amorphous materials of all sorts, they were 1% high and 2% for 50 bond lengths, and 1% high and 13% for 53 coordination numbers. No formation energy or thermal conductivity was compared. Magnetisations were compared almost only for alloys rich in Fe, Co and Ni. The spins start parallel, so a dilute alloy can keep a moment here and really be no ferromagnet, as Co₄₅Y₅₅ did, with 0.12 T.", "properties": {"density": {"bar": "missed, with an error in a change of 9%, against a bar of 5.5% and 80% for predicting no change", "least_change_taken_as_resolved": "10%"}, "Young's modulus": {"bar": "missed, with an error in a change of 17% (20% among films), against a bar of 11% and 81% for predicting no change", "least_change_taken_as_resolved": "22%"}}}, "density_g_per_cm3": {"mean": 7.662, "standard_error": 0.012, "cells": 6}, "youngs_modulus_gpa": null, "mean_coordination": {"mean": 12.01, "standard_error": 0.034, "cells": 6}, "mean_bond_length_angstrom": {"mean": 2.73, "standard_error": 0.002, "cells": 6}, "formation_energy_ev_per_atom": {"mean": -0.33, "standard_error": 0.004, "cells": 6}, "reuss_lower_bound_on_youngs_modulus_gpa": null, "neighbours": {"Ni": {"Ni": {"number": 5.261, "median_distance_angstrom": 2.564}, "Ti": {"number": 1.536, "median_distance_angstrom": 2.554}, "Zr": {"number": 4.65, "median_distance_angstrom": 2.741}}, "Ti": {"Ni": {"number": 8.379, "median_distance_angstrom": 2.554}, "Ti": {"number": 1.273, "median_distance_angstrom": 3.061}, "Zr": {"number": 5.167, "median_distance_angstrom": 3.227}}, "Zr": {"Ni": {"number": 9.621, "median_distance_angstrom": 2.741}, "Ti": {"number": 1.96, "median_distance_angstrom": 3.227}, "Zr": {"number": 5.069, "median_distance_angstrom": 3.356}}}, "notes_on_the_results": {"why_null": "Values of youngs_modulus_gpa and reuss_lower_bound_on_youngs_modulus_gpa that aren't known to be sound are left out.", "remarks": ["Cell 4 gave no elastic constants. They came out unstable, which this method's noise can cause."]}, "run_times": ["melt and quench on the learned potential PET-MAD-S 1.6 (with VASP's single points, to correct its pressure), 6 runs (100 atoms): 5,688 to 7,501 s each on 4 vCPUs (AMD EPYC, Intel Xeon).", "r²SCAN relaxation in VASP, 6 runs (100 atoms): 1,015 to 2,534 s each on 16 vCPUs (AMD EPYC, Intel Xeon).", "r²SCAN elastic constants in VASP, 5 runs (100 atoms): 1,954 to 2,855 s each on 16 vCPUs (AMD EPYC, Intel Xeon).", "r²SCAN elastic constants in VASP, with no result: 2,999 s on 16 vCPUs (AMD EPYC)."]}